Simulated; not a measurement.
{"formula": "Hf4Al2CN", "space_group": "P-3m1", "property": "optical response and colour of a metal", "method": {"name": "r²SCAN", "program": "dft", "known_error": "In our tests on 21 metals, its reflectance near 633 nm missed the measured one by 4 percentage points in the median, but by 19 to 28 in copper, TiN and AuAl₂, and in an earlier test by 38 in VN."}, "notes": ["The spectrum is that of independent particles, without local fields or spin–orbit coupling. The free electrons' damping isn't calculated, but taken as 0.1 eV. The transitions between bands are smeared by 0.1 eV, and their lifetimes, which would smooth peaks and dips, are left out.", "A reflectance is a flat surface's at normal incidence, and the colour is that of its mirror reflection in daylight. They and ε are means over polarisations. The film is free-standing and has that mean ε, and the sunlight is AM1.5G. The sphere is far smaller than the wavelength, and a value for a range is a mean over photon energy. The dip is the lowest clear local minimum from 390 to 750 nm, and its place is only rough.", "The lowest plasmon is taken as the first energy at which ε₁ rises through zero with an ε₂ under 2, or under 5 if that zero is sharp. The strongest peak of energy loss can lie far higher. Over 8 eV ε₁ often grazes zero, so the plasmon can be many eV wide, and another zero could have counted. Its energy hasn't been tested against measurement."], "values": {"unscreened_plasma_energy_of_free_electrons_eV": 4.01, "least_unscreened_plasma_energy_over_polarisations_eV": 3.64, "polarisation_of_plasmon_and_onset": "across c", "lowest_plasmon_eV": 17.33, "interband_onset_eV": null, "reflectance_percent": {"450 nm": 47, "550 nm": 45, "633 nm": 45, "650 nm": 45}, "permittivity_at_633_nm": {"ε1": 4.2, "ε2": 15}, "dip_in_reflectance": {"wavelength_nm": 570, "reflectance_percent": 44}, "interband_ε2": {"0.5 eV": 32, "0.75 eV": 24, "1 eV": 21, "1.25 eV": 19, "1.5 eV": 21, "2 eV": 15, "3 eV": 17, "5 eV": 8.1}, "colour_CIELAB": {"L*": 73, "a*": 1, "b*": -3, "C*": 3}, "sunlight_absorbed_by_an_opaque_piece_percent": 48, "daylight_through_a_10_nm_film_percent": 29, "width_of_hyperbolic_range_eV": 0.0, "absorption_of_a_small_sphere_in_water_um2_per_um3": {"400 to 700 nm": 14, "700 to 1350 nm": 6.5}, "mean_interband_ε2_from_800_to_2500_nm": 22}, "structure": {"cell": {"a": 3.225, "c": 14.264}, "sites": [["Hf", "2d", "1/3", "2/3", 0.0889], ["Hf", "2d", "1/3", "2/3", 0.4119], ["Al", "2d", "1/3", "2/3", 0.7478], ["C", "1a", 0, 0, 0], ["N", "1b", 0, 0, 0.5]], "relaxed_in": "r²SCAN", "starting_structure": "a calculated one, made by putting other elements into a structure from the Materials Project or the Crystallography Open Database and relaxing it with the learned potential PET-OMat"}, "ground_state": {"method": "r²SCAN", "program": "dft", "energy_above_hull_meV_per_atom": 56, "magnetic_order": "none"}, "notes_on_the_results": {"notes": ["The free electrons' plasma energy is 4.01 eV (4.2 across c and 3.6 along c). The plasmon is given for light polarised across c, where the crystal conducts best. That polarisation's ε₁ first rises through zero at 1.15 eV, but with an ε₂ of 21 that is too damped to count as a plasmon. The lowest zero that is sharp, or has little loss, is the plasmon at 17.33 eV.", "For light polarised across c, the ε₂ of the transitions between bands is already over 1 at 0.3 eV, the lowest energy that is looked at, so no onset is given. A clear window, in which it stays under 1 just above the plasmon, is looked for only where the plasmon lies under 5 eV.", "At 633 nm, depending on the polarisation, it reflects 43% across c and 48% along c, a contrast of 5 points.", "The absorption of a small sphere of it in water has no strong, clear peak between 0.5 and 5 eV, but rises to 54 μm² per μm³ by 5 eV. The sphere's plasmon needs ε₁ near −3.5 and a small ε₂.", "From 5.16 eV to 5.99 eV, ε₁ is negative for one polarisation and positive for another, and that is the widest of several such stretches. But to count as hyperbolic it has to be larger in size than ε₂ in both, and no such range is 0.05 eV wide. Within that stretch it comes nearest at 5.76 eV, where ε is −0.84 + 7.4i across c and 2.3 + 8.8i along c."]}, "run_times": {"this_property": ["r²SCAN single point with independent-particle optics (8 atoms, 576 k-points, 120 bands, k·p interpolation between the k-points): 55 s on 4 vCPUs (Intel Xeon 6975P-C)."]}}